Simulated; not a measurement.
{"formula": "Ba4Ag2Mn2O2(AsO3)(AsO4)3", "space_group": "P1", "property": "Bader charges", "method": {"name": "r²SCAN+U (U = 1.7 eV on Mn), with Bader's analysis of the density", "program": "our DFT code", "known_error": "In our tests on over 100 crystals, our DFT code's and VASP's mean charges of an element differed by 0.01 e in the median, and by about 0.3 e at most, in perchlorates, where our DFT code's match a calculation with all the electrons."}, "notes": ["Sites are numbered by element in the order of the structure's list, and are given only where an element's atoms differ by 0.05 e or more.", "A Bader charge is not an oxidation state: in a salt it's usually smaller, and in an alloy it also counts how the atoms share the space.", "Our own script averages the atoms' charges, and gives any maximum of the density on a bond between two like atoms of a non-metal or metalloid to those atoms.", "The remaining notes are on the crystal's structure and ground state.", "In our tests on oxides, the gap in r²SCAN with a U missed measured ones by 0.5 eV on average, and was about as often too wide as too narrow.", "r²SCAN+U can choose the wrong magnetic order, or give one to a crystal that really has none."], "caution": "The crystal's structure or ground state is in some doubt; see the notes after the results.", "values": {"mean_charges_e": {"Ag": 0.61, "Ba": 1.66, "Mn": 1.86, "As": 2.5, "O": -1.27}, "charges_of_unlike_sites_e": {"As1": 1.68, "As2": 2.77, "As3": 2.78, "As4": 2.76, "O1": -1.23, "O2": -1.28, "O3": -1.29, "O4": -1.29, "O5": -1.3, "O6": -1.16, "O7": -1.31, "O8": -1.28, "O9": -1.25, "O10": -1.28, "O11": -1.29, "O12": -1.3, "O13": -1.31, "O14": -1.27, "O15": -1.16, "O16": -1.29, "O17": -1.31}, "mean_basin_volumes_Å3": {"Ag": 19.1, "Ba": 24.6, "Mn": 7.9, "As": 10.4, "O": 14.5}}, "structure": {"cell": {"a": 5.875, "b": 8.748, "c": 9.558, "alpha": 63.96, "beta": 90.03, "gamma": 90.14}, "sites": [["Ag", "1a", 0, 0, 0], ["Ag", "1a", 0.5252, 0.6663, 1.0021], ["Ba", "1a", 0.5455, 0.0705, 0.7359], ["Ba", "1a", 0.5332, 0.6147, 0.594], ["Ba", "1a", 0.9908, 0.0513, 0.3957], ["Ba", "1a", 1.0261, 0.5991, 0.2656], ["Mn", "1a", 0.2552, 0.3377, -0.002], ["Mn", "1a", 0.7586, 0.338, 0.9987], ["As", "1a", 0.0244, 0.7475, 0.8083], ["As", "1a", 0.5035, 0.3182, 0.3269], ["As", "1a", 0.4904, 0.9301, 0.1928], ["As", "1a", 1.0175, 0.3401, 0.679], ["O", "1a", -0.0925, 0.7892, 0.9587], ["O", "1a", 0.2558, 0.2934, 0.7916], ["O", "1a", 0.2667, 0.3639, 0.2125], ["O", "1a", 0.2803, 0.8548, 0.3254], ["O", "1a", 0.503, 0.1088, 0.4493], ["O", "1a", 0.5062, 0.48, 0.914], ["O", "1a", 0.4976, 0.4396, 0.4236], ["O", "1a", 0.5069, 0.1489, 0.1005], ["O", "1a", 0.4202, 0.8771, 0.0464], ["O", "1a", 0.7373, 0.8475, 0.2834], ["O", "1a", 0.7448, 0.3657, 0.2162], ["O", "1a", 0.774, 0.303, 0.7883], ["O", "1a", 0.7961, 0.8121, 0.6808], ["O", "1a", 1.004, 0.5192, 0.9073], ["O", "1a", 1.0068, 0.1923, 0.0808], ["O", "1a", 1.0189, 0.5482, 0.5555], ["O", "1a", 1.002, 0.2113, 0.5897]], "relaxed_in": "r²SCAN+U (U = 1.7 eV on Mn)", "starting_structure": "a calculated one from the Materials Project"}, "ground_state": {"method": "r²SCAN+U", "program": "our DFT code", "energy_above_hull_meV_per_atom": 47, "magnetic_order": "ferromagnetic", "kind_of_order_is_decided_in_this_method": false}, "notes_on_the_results": {"notes": ["The remaining notes are on the crystal's structure and ground state.", "The crystal's relaxation moved far from the starting structure.", "The magnetic order is undecided, since the lowest states are too close to rank with confidence.", "The gap depends on the order: in r²SCAN+U and on the same k-points, another state, with opposed spins and no net moment, has a gap that is 0.07 eV wider."]}, "run_times": {"this_property": ["Our DFT code, r²SCAN+U single point with Bader charges (29 atoms, 96 k-points, spin-polarised): 2.5 min on 16 vCPUs (AMD EPYC)."]}}